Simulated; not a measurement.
{"molecule": "MoO2S", "what": "The cross section and rate for the ionisation of dioxosulfidomolybdenum by electrons, with its polarisability, in the gas", "formula": "MoO2S", "about": "Each species is calculated as one molecule in vacuum, in its lowest form found. Molecules are chosen to fill series, and some have never been made.", "series": ["The ions of MoOₙS, in the gas", "The ions of MoO₃₋ₙSₙ, in the gas"], "method": {"structure": "The lowest form found of the neutral, a singlet, from starts that the learned potential OrbMol-v2 proposed. It was relaxed in ωB97X-D3(BJ), in PySCF.", "cross_section": "The binary-encounter-Bethe (BEB) model of Kim and Rudd (Phys. Rev. A 50, 3954), a formula with no fitted constant, on the binding and kinetic energies of Hartree–Fock orbitals from PySCF 2.15.1. Those are in def2-TZVP. The level with the largest share (96%) of the orbital that ωB97X-D3(BJ)'s ion lacks is moved to ωB97M-V's vertical ionisation energy, as is any that lies above that, and the others keep Hartree–Fock's energies, which are often too deep. The rates depend strongly on those levels, so they're rougher than the peak. It's the total over all the ions that a collision gives, but leaves out excitation followed by autoionisation. Orbitals of like energies are listed together. Atoms beyond Ne have that basis uncontracted, and SBKJC core potentials, after Huo and Kim (Chem. Phys. Lett. 319, 576). Ionisation from those cores is left out.", "on_G₀W₀'s_levels": "The same sum, on ωB97X-D3(BJ)'s orbitals in that basis, with their binding energies from PySCF's G₀W₀ (density-fitted, by analytic continuation), and with no level moved. Each estimates a band of the photoelectron spectrum, without spin–orbit coupling, though beyond about 20 eV a real band often breaks up into satellites. Levels that DFT puts deeper than 40 eV only keep DFT's energies, and are marked so. A level's make-up is Löwdin's, in the free atoms' orbitals.", "dipole_and_polarisability": "ωB97M-V without its VV10 term, in PySCF, with all electrons in x2c-TZVPPall and diffuse functions. The polarisability is the electronic part alone, from the dipole in small static fields."}, "checks_against_measurements": ["On 1 measured peak cross section of a transition metal's compound, BEB on Hartree–Fock's levels is off by 0.30 Å² (2.0%), but that is too few to judge. BEB on G₀W₀'s levels is off by 9.7%.", "The rates, and the cross sections away from the peak, aren't checked.", "On 23 measured first photoelectron bands of transition metals' compounds (mostly closed shells), G₀W₀ is off by a mean of 0.25 eV (2.6%) and at most 0.7 eV, which passes the limit of 5% that was set beforehand. Their deeper levels aren't checked.", "On 16 measured polarisabilities (of hydrides, halides, three metallocenes and OsO4), ωB97M-V is off by a mean of 0.31 Å³ (3.6%), which passes the limit of 6% that was set beforehand, as do its trends. It had no case like this one, so this counts as unchecked."], "doubts": ["Some of these results are doubtful; see the notes after them."], "vertical_ionisation_energy_eV": {"ωB97M-V": 9.82, "PBE0-D3(BJ)": 9.8, "r²SCAN-D4": 9.75, "B2GP-PLYP-D3(BJ)": 10.17, "CCSD(T)": 9.82}, "Hartree–Fock_orbitals_[binding_eV,kinetic_eV,electrons]": [[10.6, 24.7, 2, "moved to the ionisation energy"], [10.9, 29.6, 2], [12.1, 33.7, 2], [13.5, 63.4, 2], [14.8, 48.8, 2], [15.3, 59.5, 2], [15.6, 51.2, 2], [16.9, 61.9, 2], [17.1, 55.6, 2], [24.8, 15.5, 2], [34.3, 82.7, 4], [55.5, 50.1, 6], [86.7, 33.0, 2], [560.8, 794.7, 4]], "BEB_cross_section_Å²": {"10 eV": 0.0281, "12 eV": 0.474, "15 eV": 1.56, "20 eV": 3.76, "30 eV": 6.82, "50 eV": 9.35, "70 eV": 9.99, "100 eV": 9.89, "200 eV": 8.1, "500 eV": 4.9, "1000 eV": 3.01}, "its_peak": {"eV": 79, "Å²": 10.0}, "BEB_rate_coefficient_for_Maxwellian_electrons_m³_per_s": {"kT = 2 eV": {"value": 2.6e-16, "with_the_methods'_highest_and_lowest_ionisation_energies": [2.3e-16, 2.7e-16]}, "kT = 3 eV": {"value": 2.1e-15, "with_the_methods'_highest_and_lowest_ionisation_energies": [2e-15, 2.1e-15]}, "kT = 5 eV": {"value": 1.4e-14, "with_the_methods'_highest_and_lowest_ionisation_energies": [1.3e-14, 1.4e-14]}, "kT = 10 eV": {"value": 6.9e-14, "with_the_methods'_highest_and_lowest_ionisation_energies": [6.8e-14, 7e-14]}}, "on_G₀W₀'s_levels": {"G₀W₀_levels_[binding_eV,kinetic_eV,electrons,make-up]": [[9.9, 27.5, 2, "80% S 3p"], [10.4, 33.4, 2, "60% S 3p, 26% O 2p"], [11.3, 34.7, 2, "61% S 3p, 26% O 2p"], [11.7, 65.7, 2, "97% O 2p"], [13.2, 58.8, 2, "56% O 2p, 32% Mo 4d"], [13.4, 51.4, 2, "58% O 2p, 29% Mo 4d"], [14.1, 53.2, 2, "57% O 2p, 40% Mo 4d"], [14.5, 61.3, 2, "58% O 2p, 29% Mo 4d"], [14.7, 55.1, 2, "60% O 2p, 34% Mo 4d"], [20.9, 15.4, 2, "84% S 3s"], [28.4, 84.2, 4, "82% O 2s"], [48.8, 49.9, 6, "95% Mo 4p", "DFT's"], [75.8, 33.1, 2, "96% Mo 4s", "DFT's"], [524.1, 793.9, 4, "100% O 1s", "DFT's"]], "BEB_cross_section_Å²": {"10 eV": 0.0189, "12 eV": 0.595, "15 eV": 2.05, "20 eV": 4.69, "30 eV": 8.16, "50 eV": 10.9, "70 eV": 11.6, "100 eV": 11.4, "200 eV": 9.26, "500 eV": 5.56, "1000 eV": 3.4}, "its_peak": {"eV": 77, "Å²": 11.6}, "BEB_rate_coefficient_for_Maxwellian_electrons_m³_per_s": {"kT = 2 eV": 3.3e-16, "kT = 3 eV": 2.7e-15, "kT = 5 eV": 1.7e-14, "kT = 10 eV": 8.4e-14}, "agreement": "Its first level, at 9.87 eV, is 1% above ωB97M-V's vertical ionisation energy. Its peak is 16% above that on Hartree–Fock's levels, and its rate at kT = 3 eV is 26% above theirs."}, "in_ωB97M-V": {"dipole_moment_D": 4.12, "mean_polarisability_Å³": 9.69}, "atoms_in_ωB97X-D3(BJ)_Å": "Mo 0.000 0.000 0.000; O 0.561 -1.526 -0.421; O -1.250 0.486 -1.011; S 1.572 1.423 0.035", "notes_on_the_results": {"doubts": ["In the reference determinant of B2GP-PLYP-D3(BJ), MoO2S⁺ at the neutral's structure is a mixture of spins (⟨S²⟩ is 1.04, against 0.75 for a pure doublet), which makes B2GP-PLYP-D3(BJ) less sure."]}, "run_times": ["ωB97X-D3(BJ) relaxations of a neutral species, with its vibrations, and its single points in four functionals and with spin–orbit coupling, and its ions at that structure, its Hartree–Fock orbitals and its dipole in small fields, in PySCF (4 atoms): 480 s on 4 vCPUs (AMD EPYC).", "ωB97X-D3(BJ) single points of a neutral and its cation, with the neutral's Hartree–Fock orbitals and G0W0 levels, in PySCF (4 atoms): 49 s on 4 vCPUs (Intel Xeon)."]}